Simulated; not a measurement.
{"formula": "LaAuSn", "space_group": "P6_3mc", "property": "relaxed structure and formation energy", "method": {"name": "r²SCAN", "program": "our DFT code", "known_error": "On alloys and other crystals with few anions or none in our tests, it missed measured formation enthalpies by 0.05 eV per atom and volumes by 1.5% on average."}, "notes": ["A learned potential took the relaxation's first steps, and DFT finished it. No distortion of lower symmetry was looked for, except any that an order of spins or orbitals brings, so the crystal may be unstable against one.", "The values with spin–orbit coupling rest on a further run, with no atom moved. All the others leave it out. In our tests on six compounds, our DFT code and VASP differed by 0.01 eV per atom on average in the coupling's effect on the formation energy.", "The hull is built from a list of measured and predicted phases of these elements, in the same method. Most of those were relaxed by a learned potential and then loosely by DFT, which in a few left the potential's cell as it was.", "In our tests the cohesive energies of 22 transition metals missed by 0.4 eV per atom on average, and a compound carries its elements' errors in proportion.", "The formation energy is relative to double hcp La, fcc Au and grey Sn.", "r²SCAN puts grey tin, the reference for Sn, about 0.1 eV per atom too far below white tin, the metal (against the real difference in Mehl et al., arXiv:2010.07168). So a metal's formation energy can be about 0.1 eV too high for each Sn atom, as our fit to measured intermetallics also finds, with a wide scatter. That changes its energy above the hull only where elemental Sn is a competing phase."], "caution": "Some of these results are doubtful; see the notes after them.", "structure": {"cell": {"a": 4.759, "c": 8.074}, "sites": [["La", "2a", 0, 0, 0], ["Au", "2b", "1/3", "2/3", 0.2035], ["Sn", "2b", "1/3", "2/3", 0.7753]], "relaxed_in": "r²SCAN", "before_relaxation": {"source": "a calculated one from the Materials Project", "space_group": "P6_3mc", "cell": {"a": 4.762, "c": 8.05}, "sites": [["La", "2a", 0, 0, 0], ["Au", "2b", "1/3", "2/3", 0.2003], ["Sn", "2b", "1/3", "2/3", 0.7754]]}}, "values": {"formation_energy_eV_per_atom": -0.956, "energy_above_hull_meV_per_atom": 0, "cohesive_energy_eV_per_atom": 4.49, "band_gap_eV": 0.0, "states_at_fermi_level_per_eV_per_atom": null, "unenhanced_sommerfeld_coefficient_mJ_per_K2_per_mol_of_atoms": null, "density_g_per_cm3": 9.53, "volume_Å3_per_atom": 26.39, "magnetic_order": "none", "formation_energy_with_spin_orbit_eV_per_atom": -0.972, "band_gap_with_spin_orbit_eV": 0.0, "states_at_fermi_level_with_spin_orbit_per_eV_per_atom": null, "dimensions_of_bonding": 3, "is_polar": true, "nearest_neighbours_Å": {"Au–Sn": 2.81, "La–Au": 3.2}, "neighbours": {"La": "6 Au (3 at 3.20 and 3 at 3.64 Å), 6 Sn (3 at 3.29 and 3 at 3.53 Å) and 2 La at 4.04 Å", "Au": "4 Sn (3 at 2.81 and 1 at 3.46 Å) and 6 La (3 at 3.20 and 3 at 3.64 Å)", "Sn": "4 Au (3 at 2.81 and 1 at 3.46 Å) and 6 La (3 at 3.29 and 3 at 3.53 Å)"}, "lowest_mixture_of_other_formulas": [{"formula": "La3Au4Sn2", "space_group": "C2/m", "share_of_atoms": 0.562, "formation_energy_eV_per_atom": -0.916, "structure_is_from": "Alexandria"}, {"formula": "La3Au4Sn4", "space_group": "Immm", "share_of_atoms": 0.229, "formation_energy_eV_per_atom": -0.812, "structure_is_by_analogy": true}, {"formula": "La2Sn3", "space_group": "P-1", "share_of_atoms": 0.208, "formation_energy_eV_per_atom": -0.837, "structure_is_from": "the Materials Project"}], "energy_above_that_mixture_meV_per_atom": -80}, "notes_on_the_results": {"notes": ["Another structure of this formula, one built by analogy with a form of SmAuSn, in space group F-43m, lies 3 meV per atom above the crystal, which counts as a tie, and its volume is about 7% larger.", "The relaxed crystal is itself among the listed phases, one from the Materials Project, and the Materials Project or the COD lists a sample in its space group.", "No lower state came from starting with parallel spins.", "It has no gap, as the valence and conduction bands overlap, by at least 0.17 eV.", "With spin–orbit coupling it has no gap, as the valence and conduction bands overlap by at least 0.14 eV. Without it there is none, as they overlap by at least 0.17 eV. The two overlaps come from different k-points, so a change in them needn't all be the coupling's.", "Its bands, in r²SCAN, touch or overlap only slightly, and that functional can close a real gap.", "No value is given for the states at the Fermi level or the Sommerfeld coefficient, since the states vary too steeply with energy there for an average to describe them."]}, "run_times": {"relaxation_and_ground_state": ["Our DFT code, r²SCAN single point, 5 runs (6 atoms): from 9 s (75 k-points, spin-polarised) to 30 s (726 k-points) on 4 vCPUs, summing to 90 s.", "Our DFT code, r²SCAN relaxation (6 atoms, 320 k-points, 8 steps): 96 s on 4 vCPUs (AMD EPYC).", "Our DFT code, r²SCAN single point with band energies, 2 runs (6 atoms, 320 k-points): 10 s (bands at 11 k-points) and 18 s (bands at 128 k-points) on 4 vCPUs.", "Our DFT code, r²SCAN single point with band energies (6 atoms, 320 k-points, bands at 384 k-points): 33 s on 16 vCPUs (AMD EPYC).", "Our DFT code, r²SCAN single point with density of states (6 atoms, 144 k-points, 1,152-point k-mesh for the density of states): 22 s on 4 vCPUs (Intel Xeon).", "Our DFT code, r²SCAN+SOC single point with density of states (6 atoms, 144 k-points, 1,152-point k-mesh for the density of states): 25 s on 16 vCPUs (AMD EPYC).", "Our DFT code, r²SCAN+SOC single point with band energies (6 atoms, 144 k-points, bands at 11 k-points): 1.7 min on 4 vCPUs (Intel Xeon).", "Together these used 38 vCPU-minutes."]}}